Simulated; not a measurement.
{"formula": "La6Co3Te", "space_group": "P2_1/m", "property": "orbital make-up of the electronic states", "method": {"name": "r²SCAN, with Löwdin's projections of the states", "program": "our DFT code", "known_error": "In our tests on 61 crystals, our DFT code and VASP agreed within 0.05 eV on a centre and 1 point on a share nine times in ten, but another choice of orbitals often changes a share by 10 to 60% of itself, and typically moves a centre by 0.1 eV, or by 0.3 for an early metal's d and 0.7 for a metal's p."}, "notes": ["Our DFT code projects the states on free atoms' orbitals, made orthogonal by Löwdin's method, and our own script averages over energy, so counts and shares are approximate.", "A shell's centre is the mean energy of the middle 80% of its filled states, over all its element's atoms, and its marks are the means around their 10% and 90% points. Its count includes its share of the bonds, so a formally empty shell has one too.", "Energies are from the Fermi level, and states are counted down to −12 eV, or −17 for La 5d, Te 5s and Te 5p. A shell may have gaps between its marks, so its centre is a mean and needn't be a level. Weight in a distant band can pull a mark far out, and the centre too.", "Densities of states are of both spins, and are converged to about 5%, except beside narrow peaks and in dips. Those at the Fermi level are averaged over about 0.1 eV, so beside a steep edge they take in its tail.", "The rest of the states lies in shells that aren't named, such as most elements' outer s, or in no orbital, as between the atoms. Most metals' empty p shells aren't projected on, so their neighbours' counts and shares take in part of that weight.", "The d shell of La is wide enough to take in part of the neighbours' states, so its weight in the filled states and at the Fermi level can be too high.", "The f shell of La is empty in the free atom, so its count is mixed in from other states, and its weight in the filled states and at the Fermi level depends much on the projection.", "These states are calculated without spin–orbit coupling, which would split Te 5p."], "values": {"filled_shells": {"La 5d": {"electrons_per_atom": 2.3, "centre_eV": -1.71, "lower_mark_eV": -3.3, "upper_mark_eV": -0.4}, "La 4f": {"electrons_per_atom": 0.2, "centre_eV": -1.46, "lower_mark_eV": -2.5, "upper_mark_eV": -0.4}, "Co 3d": {"electrons_per_atom": 8.0, "centre_eV": -1.56, "lower_mark_eV": -2.2, "upper_mark_eV": -1.1}, "Te 5s": {"electrons_per_atom": 1.7, "centre_eV": -11.78, "lower_mark_eV": -11.9, "upper_mark_eV": -11.4}, "Te 5p": {"electrons_per_atom": 4.5, "centre_eV": -3.54, "lower_mark_eV": -4.3, "upper_mark_eV": -2.0}}, "states_at_the_fermi_level_per_eV_per_atom": 0.68, "mean_states_per_eV_per_atom_in_ranges_from_the_fermi_level": {"−1.5 to 0 eV": 1.3, "−0.3 to 0 eV": 0.63, "0 to 0.3 eV": 0.72, "0 to 1.5 eV": 1.15}, "shares_at_the_fermi_level_percent": {"La 5d": 65, "Co 3d": 10, "La 4f": 6, "Te 5p": 1, "the rest": 17}, "states_at_the_fermi_level_per_eV_per_atom_of_its_element": {"La 5d": 0.74, "La 4f": 0.067, "Co 3d": 0.23, "Te 5s": 0.01, "Te 5p": 0.082}}, "structure": {"cell": {"a": 11.9, "b": 4.09, "c": 12.301, "beta": 107.89}, "sites": [["La", "2e", 0.0294, 0.25, 0.3979], ["La", "2e", 0.1, 0.25, 0.9387], ["La", "2e", 0.3373, 0.25, 0.5446], ["La", "2e", 0.5834, 0.25, 0.916], ["La", "2e", 0.7246, 0.25, 0.2144], ["La", "2e", 0.8048, 0.25, 0.7473], ["Co", "2e", 0.0245, 0.25, 0.164], ["Co", "2e", 0.3429, 0.25, 0.9124], ["Co", "2e", 0.8192, 0.25, 0.5075], ["Te", "2e", 0.4404, 0.25, 0.3143]], "relaxed_in": "r²SCAN", "starting_structure": "a calculated one from the Alexandria database"}, "ground_state": {"method": "r²SCAN", "program": "our DFT code", "energy_above_hull_meV_per_atom": 109, "magnetic_order": "none"}, "notes_on_the_results": {"notes": ["Within 1.5 eV of the Fermi level the density of states, per eV and atom and averaged over about 0.1 eV, is highest (3.84) at −1.35 eV. It stays above half of that from −1.93 to −1.18 eV, which reaches beyond those 1.5 eV. Within 1.5 eV of the Fermi level it is lowest (0.46) at −0.35 eV."]}, "run_times": {"this_property": ["Our DFT code, r²SCAN single point with density of states (20 atoms, 108 k-points, 576-point k-mesh for the density of states): 2.3 min on 16 vCPUs (AMD EPYC)."]}}